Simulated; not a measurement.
{"formula": "RhIr2Pt6", "space_group": "Fmmm", "property": "magnetic ground state among collinear orders", "method": {"name": "r²SCAN", "program": "dft", "known_error": "On metals with no moment on V to Ni or in an f shell in our tests, it told rightly whether a magnet has a net moment or is an antiferromagnet in 4 of 7, gave moments to 7 of 18 that have no magnetic order, and made weak magnets' moments several times too large. Its competing phases and elements may have used any of our builds. Put on one zero, their energies agreed within 0.13 meV per atom in nine of ten, but about one magnetic run in fifty ended in another state."}, "notes": ["The moments are spins alone, and a site's is that within a sphere whose radius is about 0.4 of its atom's shortest bond.", "A label such as Pt1 counts that element's sites, in the structure's order.", "The values with spin–orbit coupling rest on a further run, with no atom moved and the spins started along c. All the others leave it out.", "The polarisation is averaged over about 0.1 eV.", "The magnetic orders were compared without spin–orbit coupling, which is strong on Rh, and can change which is lowest.", "r²SCAN can give a metal moments that are too large, or that the real one lacks, and can choose the wrong order."], "caution": "Some of these results are doubtful; see the notes after them.", "values": {"magnetic_order": "ferromagnetic", "kind_of_order_is_decided_in_this_method": false, "net_moment_μB_per_formula_unit": 3.73, "magnetisation_T": 0.32, "site_moments_μB": {"Rh": 0.82, "Ir": 0.56, "Pt1": 0.33, "Pt2": 0.3}, "spin_polarisation_at_fermi_level_percent": 15, "with_spin_orbit": {"sizes_of_spin_moments_μB": {"Rh": 0.62, "Ir": 0.4, "Pt": 0.2}, "net_spin_moment_μB_per_formula_unit": 2.53}, "without_it_on_the_same_k_points": {"sizes_of_spin_moments_μB": {"Rh": 0.71, "Ir": 0.4, "Pt": 0.21}, "net_spin_moment_μB_per_formula_unit": 2.68}, "list_of_orders": [{"order": "parallel spins", "energy_meV_per_magnetic_atom": 0}, {"order": "spins opposed in all of the Pt1–Pt2 pairs at 2.83 Å, none of the Rh–Rh pairs at 6.16 Å and all at 6.21 Å (0.2 μB on Pt)", "energy_meV_per_magnetic_atom": 4.5}, {"order": "spins opposed in all of the Rh–Rh pairs at 6.16 Å and all at 6.21 Å (0.6 μB on Rh, 0.1 μB on Ir and 0.1 μB on Pt)", "energy_meV_per_magnetic_atom": 15.0}]}, "structure": {"cell": {"a": 3.901, "b": 11.794, "c": 11.688}, "sites": [["Rh", "4a", 0, 0, 0], ["Ir", "8i", 0, 0, 0.3319], ["Pt", "8h", 0, 0.3376, 0], ["Pt", "16m", 0, 0.1632, 0.1662]], "relaxed_in": "r²SCAN", "starting_structure": "a calculated one from the Alexandria database"}, "ground_state": {"method": "r²SCAN", "program": "dft", "energy_above_hull_meV_per_atom": 54}, "notes_on_the_results": {"notes": ["By their coarse meshes of k-points, the list's energies can be several meV off.", "The magnetic order is undecided, since the lowest states are too close to rank with confidence. One of them has opposed spins and no net moment, and the values are for another.", "This is the lowest state found from 26 collinear starts. The list's distances and energies, per Rh or Ir atom, are from rougher runs with fewer k-points, on the structure relaxed from parallel spins. With the full k-points, and relaxed only where that promised a gain, the best other state lies 3.4 meV per Rh or Ir atom higher. The list leaves out further states, from +15.5 up."]}}